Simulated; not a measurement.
{"material": "amorphous Ga₀.₅Si₀.₅O₁.₀₇N₀.₄₆ on 4H-SiC", "family": "amorphous insulators on GaN and silicon carbide", "design": {"channel": "4H-SiC", "host": "Si", "guest": "Ga", "share": 0.5, "nitrogen": 0.3}, "what": "band alignment of amorphous Ga₀.₅Si₀.₅O₁.₀₇N₀.₄₆ on 4H-SiC(0001)", "method": "The line-up is the mean of 10 stacks in r²SCAN, and the insulator's edges are the median of 6 vibrating cells in dielectric-dependent PBE0. All were quenched with the learned potential PET-MAD. The channel's edges are HSE06's, with spin–orbit coupling. The code is our DFT code, but for the channel's lattice and spin–orbit shift and the permittivity, which are VASP's. The interfaces are abrupt, with no interlayer. A stack has a gap if r²SCAN gives it over 0.3 eV at its one k-point. The others are averaged in, and the barriers are unsound if they are the majority. The optical permittivity is from r²SCAN in VASP.", "check_against_measurements": {"summary": "Barriers for holes were compared with 18 photoemission values from three groups, mostly of simple oxides on GaN. A change of insulator within one group's values was 0.63 eV off, against 1.03 eV for predicting no change, but among the metal oxides alone it was hardly better than predicting no change. Barriers for electrons failed the same check (1.6 eV off, no better than no change), and oxynitrides, the interface's own dipole and the other properties are unchecked.", "properties": {"barrier for holes": {"bar": "missed, with an error in a change of 0.63 eV, where 0.5 was allowed and predicting no change gives 1.03", "least_change_taken_as_resolved": "0.65 eV"}}, "failed": {"barrier for electrons": "an error in a change of 1.63 eV, against a bar of 0.50 and 1.60 for predicting no change"}}, "known_limit": "Against 12 measured cases on GaN and SiC, ten of this method's conduction edges were within about 0.8 eV, as often high as low. MgO's was about 3 eV too low, and that of an oxide of Al and Ti 1.5 eV too high. So a change in the barrier for electrons between insulators was no better than predicting none.", "caveats": ["By our own rule, a cell is partly crystallised if its cations' strongest Bragg peak is over half a perfect crystal's. Glassy ones have 0.15 to 0.4 of it, and some lie between.", "The hybrid's gaps of these glasses can miss those of real films by about 2 eV either way. Silica's is 9.9 eV against a measured 8.9 (Afanas'ev and Stesmans, 2000), and MgO's barriers on GaN are 2.3 eV for holes and 0.1 for electrons, against a measured 1.2 and 2.8 (Supardan and colleagues, 2019)."], "against_photoemission": "This very pair wasn't compared. In the check's SiO₂ on 4H-SiC, the insulator's conduction edge over the channel's valence edge is 0.13 eV above one group's measured value, and the barrier for holes is 0.88 eV above one group's measured value. Nitrogen moves the valence edge, and this design may miss by another amount.", "percent_of_stacks_with_a_gap": 80.0, "channel_gap_ev": 3.137, "values": {"electron_barrier_ev": 0.745, "hole_barrier_ev": 1.409, "insulator_gap_ev": 5.291, "density_g_cm3": 3.483, "optical_permittivity": 3.015}, "standard_errors_of_sampling": {"electron_barrier_ev": 0.207, "hole_barrier_ev": 0.217, "insulator_gap_ev": 0.094, "density_g_cm3": 0.047, "optical_permittivity": 0.043}, "partly_crystallised_but_counted_with_the_rest": {"stacks": "0 of 10", "cells_of_the_glass": "0 of 6"}, "definitions": "The barrier for holes is the channel's valence edge less the insulator's, and that for electrons is the insulator's conduction edge less the channel's. By our own rule, the glass's valence edge passes over one filled level for every 20 anions, which in oxides usually puts it 0.2 to 0.7 eV under the highest, and with nitrogen can put it further. Its conduction edge passes over up to as many empty levels that are spread over fewer than ten atoms.", "run_times": ["r²SCAN and HSE06 on the channel's crystal in our DFT code (8 atoms): 8 s on 16 vCPUs (Intel Xeon).", "melt, quench and vibrations of the glass with PET-MAD, 6 runs (126 atoms): 2,041 to 3,072 s each on 4 vCPUs (AMD EPYC).", "r²SCAN relaxation of the glass in our DFT code, 6 runs (126 atoms): 145 to 223 s each on 16 vCPUs (AMD EPYC).", "levels of the glass in our DFT code, once with HSE06 and twice with dielectric-dependent PBE0, 6 runs (126 atoms): 369 to 1,123 s each on 16 vCPUs (AMD EPYC, Intel Xeon).", "melt and quench of the insulator on the channel with PET-MAD, 10 runs (299 atoms): 1,164 to 3,188 s each on 16 vCPUs (AMD EPYC).", "r²SCAN relaxation of the stack in our DFT code, 10 runs (395 atoms): 195 to 670 s each on 16 vCPUs (AMD EPYC, Intel Xeon)."]}